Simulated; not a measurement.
{"formula": "ZnTa2O6", "space_group": "P4_2/mnm", "property": "point defect", "of": {"defect": "Co on Zn's site"}, "method": {"name": "r²SCAN supercell at one k-point, searched from several starting structures in PBEsol, relaxed in VASP, given its energies by single points in our DFT code, corrected for its size, and set against HSE06's band edges", "program": "VASP 6.6.1 for the supercells' structures, with our DFT code for their energies, our DFT code for the band edges and the permittivity, and pydefect 0.10.1 for the correction", "known_error": "Twenty-nine levels of Ti to Cu, nearly all in tetrahedral semiconductors, were 0.2 eV from measured ones on average, but both in gaps of over 3.5 eV were 0.8 too high; formation energies were 0.5 eV off for Schottky and Frenkel pairs, nearly all in halides, and a like calculation of neutral oxygen vacancies was 0.8 eV off. All those tests but the oxygen vacancies' had VASP's energies for the supercells, and not our DFT code's. The cells weren't relaxed again in our DFT code, which would usually change the energies only slightly. A capture's relaxation and emission peak are more sensitive to that."}, "notes": ["Charges from +3 to −1 were calculated, in a supercell of 72 atoms whose images lie 9.5 Å apart. There, at one mean-value k-point, away from Γ, VASP relaxed 23 defect structures with PBEsol, and then, with r²SCAN, the best at each charge that the defect held. A relaxation stops, often at its first step in the second functional, once it is predicted to gain under 4 meV more in the first or 8 meV in the second, and that gain is counted. One that runs out of steps may have up to 50 meV left. The size correction (after Kumagai and Oba) uses a static permittivity of 38 to 40 by axis.", "Where Co has a partly filled d or f shell, its levels are less sure, since r²SCAN misplaces such a shell.", "No charge more positive than +3 was calculated, though it may reach one, so a level may be missing, and the formation energy too high. Only the nearest neighbours are listed, so longer bonds may be left out. In such a compound of Ta, HSE06's gap may be too wide as well as too narrow, and the levels' depths err with it. The edges' error also passes into the formation energies of charged states, and of those with a shallow or localised carrier.", "The remaining notes are on the crystal's structure and ground state.", "In a wide-gap oxide of Ti, V, Nb, Ta, Mo or W, the gap in r²SCAN is typically 0 to 15% below the measured edge of absorption, by our tests."], "values": {"host_band_gap_eV": 4.47, "stable_charges": [3, 2, 1, 0, -1], "further_charges_may_be_stable": true, "transition_levels": [{"charges": "+3/+2", "above_valence_band_eV": 0.74, "below_conduction_band_eV": 3.72}, {"charges": "+2/+1", "above_valence_band_eV": 1.11, "below_conduction_band_eV": 3.36}, {"charges": "+1/0", "above_valence_band_eV": 1.64, "below_conduction_band_eV": 2.83}, {"charges": "0/-1", "above_valence_band_eV": 3.83, "below_conduction_band_eV": 0.64}], "formation_energy_with_fermi_level_at_valence_band_top_eV": {"+3": -3.5, "+2": -2.75, "+1": -1.64, "0": 0.0, "-1": 3.83}, "formation_energy_with_fermi_level_in_mid_gap_eV": 0.0, "growth_for_these_energies": {"favours_the_defect": "most", "chemical_potentials_from_elements_at_0_K_eV": {"Co": 0.0, "Zn": -0.83}, "in_equilibrium_with": ["solid CoTa₂O₆ from the Materials Project"]}, "unpaired_electrons": {"+3": 2, "+2": 1, "+1": 4, "0": 3, "-1": 2}, "capture_of_a_carrier": {"charge_before": 1, "captures": "electron", "zero_phonon_line_eV": 2.83, "relaxation_energy_eV": 0.67, "mean_phonon_energy_meV": 74, "huang_rhys_factor": null, "classical_barrier_to_nonradiative_capture_eV": null, "emission_peak_if_radiative_eV": 2.16, "emission_width_at_300_K_eV": 0.55}}, "structure": {"cell": {"a": 4.739, "c": 9.188}, "sites": [["Zn", "2a", 0, 0, 0], ["Ta", "4e", 0, 0, 0.332], ["O", "4f", 0.3109, 0.3109, 0], ["O", "8j", 0.2957, 0.2957, 0.323]], "relaxed_in": "r²SCAN", "starting_structure": "a calculated one from the Materials Cloud three-dimensional crystals database, as copied in the data set Massive Atomic Diversity"}, "ground_state": {"method": "r²SCAN", "program": "our DFT code", "energy_above_hull_meV_per_atom": 7, "magnetic_order": "none"}, "notes_on_the_results": {"notes": ["Aligned by the mean electrostatic potential, HSE06's valence-band top lies 0.72 eV below r²SCAN's, and its conduction-band bottom 0.33 eV above r²SCAN's, whose gap is 3.42 eV with the supercell's settings. These values leave out spin–orbit coupling, which narrows the ground state's gap by 0.02 eV. Unless it is said below, a deep level stays put while those edges move, so its depth changes by that edge's shift.", "The formation energies and levels are from single points in our DFT code with r²SCAN, at the same k-point, on the structures that VASP relaxed: the perfect cell's and the defect's at charges of +3, +2, +1, 0 and −1. The elements' energies are our DFT code's too, as the chemical potentials are. The structures, the spins, the orbitals that decide which states count and the relaxation that follows a capture are VASP's. So are r²SCAN's own gap and band edges above, and the energy by which the perfect crystal traps a carrier, which therefore compares only roughly with the energies here.", "At a charge of +1, with four unpaired electrons and 79% of the atoms' spin on one Co, it has 6 O at 2.01 to 2.05 Å, where Zn had 6 O at 2.08 to 2.13 Å. At a charge of 0, with three unpaired electrons and 90% of the atoms' spin on one Co, it has 6 O at 2.07 to 2.11 Å, where Zn had 6 O at 2.08 to 2.13 Å. At a charge of +2, with one unpaired electron and 82% of the atoms' spin on one Co, it has 6 O at 1.92 to 1.95 Å, where Zn had 6 O at 2.08 to 2.13 Å. At a charge of +3, with two unpaired electrons and 53% of the atoms' spin on one Co, it has 6 O at 1.88 to 1.98 Å, where Zn had 6 O at 2.08 to 2.13 Å. At a charge of −1, with two unpaired electrons and 90% of the atoms' spin on one Co, it has 6 O at 2.10 to 2.14 Å, where Zn had 6 O at 2.08 to 2.13 Å.", "At a charge of +1 the defect can capture an electron from the conduction-band bottom, which frees 2.83 eV. The atoms then move, by 1.1 amu^½ Å in mass-weighted distance, and give 0.67 eV to phonons, so the emission peaks at 2.16 eV. Of that relaxation, 0.31 eV is the correction for the cell's size, mostly for the ions' polarisation beyond it. The motion and its forces are only those within the cell. By the forces that set off that motion, the phonons' mean energy is 74 meV. That makes the band 0.52 eV wide at half its height in the cold, and 0.55 eV at 300 K. The classical barrier to capture and the Huang–Rhys factor are too sensitive to the small forces that were left on the initial structure to be given. Any error in HSE06's gap passes into these energies. Stiff modes rule the phonons' mean energy, so a Huang–Rhys factor made from it would be a lower bound. This isn't the light of a transition within Co's own d or f shells, which wasn't calculated. The electron is taken from its band's edge, though by this method it first traps itself in this crystal, by 0.41 eV, which would lower the zero-phonon line by as much. In our tests in GaN, this method's emission peaks were 0.15 to 0.9 eV too low.", "O₂ is taken as no richer than at 1000 K and 1 bar, and all else is at 0 K. With the Fermi level less than 1.64 eV above the valence-band top, or less than 0.64 eV below the conduction-band bottom, its energy is below zero, so it would form until it had pushed the Fermi level back.", "The remaining notes are on the crystal's structure and ground state.", "The crystal lies 7 meV per atom above another structure of this formula, a measured one (COD 2002311) in space group Pbcn."]}, "run_times": {"this_property": ["Our DFT code, r²SCAN single point, 7 runs: from 10 s (18 atoms, 75 k-points) to 1.8 min (72 atoms, 1 k-point, spin-polarised, charged cell) on 4 vCPUs, summing to 5.4 min.", "Our DFT code, HSE06 single point with band energies (18 atoms, 32 k-points, bands at 1 k-point): 25 s on 16 vCPUs (AMD EPYC).", "Our DFT code, r²SCAN single point with band energies (18 atoms, 108 k-points, bands at 4 k-points): 9 s on 4 vCPUs (AMD EPYC).", "Our DFT code, r²SCAN DFPT Γ-point phonons, permittivity and Born charges with their ground state (18 atoms, 75 k-points, further k-points of its own for the field's response): 22 s on 16 vCPUs (AMD EPYC).", "pydefect, finite-size charge corrections, 28 runs: 2 to 4 s each on 4 vCPUs, summing to 76 s.", "Its runs, timed or not, include those on the perfect crystal, and any on an element, but not those behind its hull of competing phases."]}}